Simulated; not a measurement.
{"fragment": "NBN", "formula": "BN2", "face": "Ir(211)", "about": "Part of a survey of atoms and small clusters of C, B, Si and P, some with N or O, which a precursor or co-reactant might leave in the thermal atomic layer deposition of Ir on itself. The slab was cut from the crystal at rev-vdW-DF2's lattice (a = 3.859 Å), and is 8.5 Å thick, with its lowest 50% of atoms held. It has (111) terraces three atoms wide, between (100) steps. In rev-vdW-DF2's tests of this slab with Cl, CO and an adatom, a finer k-mesh than the energies' moved an energy of adsorption by up to 0.008 eV (0.4%), a wider cell (where the site was the same) by 0.009 eV (0.5%), and more held layers by 0.02 eV (1.2%), where the percentages are of those energies' mean size.", "method": "Plane-wave PAW DFT. rev-vdW-DF2 made the structures and vibrations, from starts that learned potentials proposed, and r²SCAN+rVV10, optB88-vdW and RPBE are single points on those structures. optB88-vdW is close kin to rev-vdW-DF2, so their agreement shows little, and RPBE has no dispersion, so it binds large fragments too weakly. A star marks what is adsorbed. Each fragment is alone in its cell on a clean face, where a film that grows is crowded and rough. Energies are electronic, with no zero-point energy unless they say so. The slab is Ir72, with its lowest 36 atoms held, in a cell of 1.09 nm² by 22.5 Å, with a dipole correction. Its k-mesh is 2×2 shifted for structures and 3×3 shifted for energies, which are extrapolated from a Gaussian smearing of 0.2 eV. Each energy had a search for lower electronic states. rev-vdW-DF2's also tested for a magnet, and the other methods have spin only where it found one. Free molecules and solids were relaxed in rev-vdW-DF2 too, in cells and meshes of their own, and each method has one cutoff for them and the slab. Atoms count as bonded within 1.22 times the sum of their covalent radii plus 0.1 Å, and hollows of different stacking aren't told apart. Wavenumbers are with the slab held still, so by the reduced mass the stretch of a bond to one of its atoms is too low, by up to about half where that atom is much the lighter.", "search": "The learned potential PET-MAD relaxed 112 starts, which were made by docking it at random sites. It then tried 64 changes to the lowest. Another learned potential relaxed 144 more starts. DFT relaxed 5 of the proposed structures.", "known_errors": ["Against 9 binding energies of H, O and small molecules on Ru, Rh and Ir, derived from measurements, the mean absolute error was 0.33 eV (29% of the mean size) in rev-vdW-DF2, 0.49 (43%) in r²SCAN+rVV10, 0.33 (29%) in optB88-vdW and 0.29 (25%) in RPBE. In rev-vdW-DF2, all of them were too strong. RPBE's error is mostly that of NH₃ and two alkanes, which it binds too weakly or not at all. In rev-vdW-DF2, 7 differences between them of over 0.2 eV (0.61 on average) were 25% off, and 100% had the right sign. So rev-vdW-DF2 missed our pass mark (0.2 eV and 25%, with differences under 50% off and 85% right in sign). Trends between faces are barely tested. No measured case had a halogen, a precursor or a large ligand, or was on Mo or a compound.", "No measured case had B, Si, P, a bare cluster or a C–C scission, and the error in an energy of formation grows with each atom.", "A random 75 early fragments were searched again, about three times as hard and from another seed. In rev-vdW-DF2 that found a state over 0.1 eV lower (3% of a mean formation energy) in 6 of them, by at most 0.8 eV. The larger ones among them had had about 50 to 65 starts on PET-MAD, where later ones have 112."], "formation_energy_eV": {"reaction": "2 NH3(g) + BH3(g) → NBN* + 4.5 H2(g)", "rev-vdW-DF2": -0.79, "r²SCAN+rVV10": -0.76, "optB88-vdW": -0.64, "RPBE": 0.32, "range": "1.11 eV, 177% of their mean size (0.15 eV without RPBE)", "signs": "differ, but only by RPBE's"}, "in_rev-vdW-DF2": {"bonded": "N to 3 Ir; B to 4 Ir; N to 2 Ir", "bonds_to_the_slab_Å": {"N1–Ir(s)": [2.0, 2.17, 2.18], "B2–Ir(s)": [2.2, 2.3, 2.56, 2.62], "N3–Ir(s)": [1.98, 1.99]}, "own_bonds_Å": {"N1–B2": 1.47, "B2–N3": 1.45}, "bader_charge_e": -0.96, "bader_charges_e": {"N1": -1.28, "B2": 1.62, "N3": -1.3}, "work_function_eV": {"clean": 5.53, "with_it": 5.57}, "d_band_centre_of_the_bonded_atoms_when_clean_eV": -2.13, "largest_move_of_a_slab_atom_Å": 0.17, "wavenumbers_cm-1": "235 265 300 426 446 491 582 762 1148", "poses_and_their_eV_above_it_on_the_structures_mesh": [["N to 3 Ir; B to 4 Ir; N to 2 Ir", 0.0], ["N to 2 Ir; B to 4 Ir; N to 3 Ir", 0.0], ["N to 2 Ir; B to 3 Ir; N to 3 Ir", 0.22]], "structure_Å": "N1 0.00 0.00 0.40; B2 0.01 -1.47 0.39; N3 -0.65 -2.58 1.04; Ir(s) -0.92 -0.70 -1.45; Ir(s) -0.51 1.85 -0.62; Ir(s) 1.72 0.16 -0.61; Ir(s) 1.27 -2.43 -1.28; Ir(s) -2.39 -2.48 0.07; Ir(s) -0.13 -4.25 0.10"}, "run_times": ["a search for a fragment's poses with the learned potential PET-MAD (75 atoms): 285 s on 16 vCPUs (AMD EPYC).", "relaxations with a learned potential, and not DFT (75 atoms): 14 s on one shared H100.", "rev-vdW-DF2 relaxation of a slab, 6 runs (72 to 75 atoms): 37 to 230 s each on 16 vCPUs (AMD EPYC, Intel Xeon).", "rev-vdW-DF2 single point on a slab, with a search for lower electronic states, 3 runs (72 to 75 atoms): 26 to 391 s each on 16 vCPUs (AMD EPYC, Intel Xeon).", "r²SCAN+rVV10 single point on a slab, with a search for lower electronic states, 2 runs (72 to 75 atoms): 133 to 165 s each on 16 vCPUs (AMD EPYC).", "optB88-vdW single point on a slab, with a search for lower electronic states, 2 runs (72 to 75 atoms): 40 to 90 s each on 16 vCPUs (AMD EPYC).", "RPBE single point on a slab, with a search for lower electronic states, 2 runs (72 to 75 atoms): 39 to 47 s each on 16 vCPUs (AMD EPYC).", "rev-vdW-DF2 force constants of an adsorbate by finite differences in the DFT code (75 atoms): 330 s on 16 vCPUs (Intel Xeon)."]}